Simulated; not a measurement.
{"formula": "V2CrFe", "space_group": "Fm-3m", "property": "magnetic ordering temperature, exchange couplings and magnons", "method": {"name": "r²SCAN linear response, with a classical Monte Carlo", "program": "The DFT code and UppASD 6.0.2"}, "notes": ["The spins are turned slightly, with all the electrons free to relax, and the energy is mapped on E = −Σ J e·e over pairs of unit vectors, so a positive J favours parallel spins.", "The Curie–Weiss temperature is much rougher than an ordering temperature, and can have the wrong sign where couplings compete.", "A coupling's neighbours are the number of such pairs that an atom of its first site has, on average.", "The remaining notes are on the crystal's structure and ground state.", "r²SCAN puts the magnetic metals Cr, Fe and Co too low in energy beside many of their compounds, so one that has been made can seem unstable, most of all where that element is among its competing phases.", "r²SCAN can give a metal moments that are too large, or that the real one lacks, and can choose the wrong order."], "caution": "Some of these results are doubtful; see the notes after them.", "structure": {"cell": {"a": 5.881}, "sites": [["V", "8c", 0.25, 0.25, 0.25], ["Cr", "4a", 0, 0, 0], ["Fe", "4b", 0.5, 0.5, 0.5]], "relaxed_in": "r²SCAN", "starting_structure": "a calculated one from the Open Quantum Materials Database"}, "values": {"curie_temperature_K": 1830, "mean_field_temperature_K": 2480, "curie_weiss_temperature_K": -6130, "model_keeps_the_order": true, "magnon_bandwidth_meV": 765, "spin_wave_stiffness_meV_Å2": 10000, "exchange_stiffness_pJ_per_m": 45, "mean_spins_with_what_they_induce_μB": {"V": 1.67, "Cr": 1.89, "Fe": 2.02}, "chief_couplings": [{"pair": "V–Cr", "distance_Å": 2.55, "neighbours": 4, "spins": "opposed", "J_meV": -121.3}, {"pair": "V–Cr", "distance_Å": 4.88, "neighbours": 12, "spins": "opposed", "J_meV": -8.1}, {"pair": "V–Fe", "distance_Å": 2.55, "neighbours": 4, "spins": "opposed", "J_meV": -77.4}, {"pair": "V–Fe", "distance_Å": 4.88, "neighbours": 12, "spins": "opposed", "J_meV": -11.0}, {"pair": "V–V", "distance_Å": 2.94, "neighbours": 6, "spins": "parallel", "J_meV": -35.5}, {"pair": "V–V", "distance_Å": 4.16, "neighbours": 12, "spins": "parallel", "J_meV": -11.2}, {"pair": "Cr–Fe", "distance_Å": 2.94, "neighbours": 6, "spins": "parallel", "J_meV": -17.9}, {"pair": "Cr–Cr", "distance_Å": 4.16, "neighbours": 12, "spins": "parallel", "J_meV": -16.6}, {"pair": "Fe–Fe", "distance_Å": 4.16, "neighbours": 12, "spins": "parallel", "J_meV": -18.5}]}, "ground_state": {"method": "r²SCAN", "program": "dft", "energy_above_hull_meV_per_atom": 8, "magnetic_order": "ferrimagnetic"}, "notes_on_the_results": {"notes": ["In this calculation it is a metal.", "All of one atom's couplings add up to: V +621, Cr +774, Fe +475 meV. In such a sum each counts as positive where it favours this order. The model fades them out between 12 and 24 Å, and each sum is of the faded ones, though the chief couplings are given whole. Couplings that aren't listed change these sums markedly. In the model, parallel spins lie 1110 meV per spin above this order, with the structure held.", "In the model this order is stable against every small turn, so no spiral, canting or other order lies lower.", "Couplings that oppose this order cancel 46% of those that favour it. The Monte Carlo's figure is sensitive to errors in that share. In a ferrimagnet the Curie–Weiss temperature describes only the susceptibility far above the transition, and says little about the transition itself.", "The magnons are from linear spin-wave theory without anisotropy. The higher magnons would be broadened by the electrons' spin flips.", "The response is on a k-mesh of 1,728 points, with a smearing of 0.1 eV.", "A metal's distant couplings converge slowly. In our test on 142 metals of up to 16 atoms, by the force theorem, a k-mesh 1.5 times as fine, with the couplings faded out by 36 Å, changed the mean-field temperature by a median 1%. It changed those stiffnesses and magnon speeds that we would give as values by a median 3%, and one in ten by over 14%, and it reversed the order's stability against small turns in 9 of the metals."]}, "run_times": {"this_property": ["r²SCAN single point (4 atoms, 7×7×7 k-mesh, spin-polarised, light settings): 6 s on 4 vCPUs (AMD EPYC).", "r²SCAN single point with exchange couplings (4 atoms, 12×12×12 k-mesh, spin-polarised): 10 min on 4 vCPUs (Intel Xeon).", "UppASD, classical Heisenberg Monte Carlo temperature scan with the model's ground state and spin waves (4 spins and 9,144 couplings per cell, supercells of some thousands of spins): 19 min on 4 vCPUs (AMD EPYC).", "Together these used 2.0 vCPU-hours."]}}